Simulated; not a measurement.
{"formula": "Pb3ZrTi2O9", "space_group": "Cm", "property": "surface energy and band edges", "of": {"face": "(1 1 2)", "terminations": ["half a plane of O, with PbTiO at 0.50 Å beneath it as cut", "half a plane of O, with TiO at 0.51 Å beneath it as cut"]}, "method": {"name": "r²SCAN on a slab", "program": "dft"}, "notes": ["The cut leaves half of one plane on each side, and a face that ends in a whole plane can have very different values.", "The slab's two sides differ, so its energy and stress are their means, and any pair of numbers is in the order of the terminations.", "The slab is bare and stoichiometric. A learned potential (PET-OMat) chose its cut.", "The values leave out spin–orbit coupling.", "The remaining notes are on the crystal's structure and ground state.", "The gap in r²SCAN is typically 20 to 30% too narrow, by our tests."], "caution": "Some of these results are doubtful; see the notes after them.", "values": {"mean_surface_energy_J_per_m2": null, "ionisation_energy_eV": null, "electron_affinity_eV": null}, "structure": {"cell": {"a": 10.276, "b": 5.604, "c": 7.035, "beta": 94.12}, "sites": [["Pb", "2a", 0, 0, 0], ["Pb", "2a", 0.3231, 0, 0.6337], ["Pb", "2a", 0.6577, 0, 0.3081], ["Zr", "2a", 0.6818, 0, 0.8039], ["Ti", "2a", 0.0066, 0, 0.4733], ["Ti", "2a", 0.3522, 0, 0.1323], ["O", "2a", 0.2168, 0, 0.275], ["O", "2a", 0.5385, 0, 0.9697], ["O", "2a", 0.8699, 0, 0.6121], ["O", "4b", 0.1232, 0.2377, 0.6052], ["O", "4b", 0.2997, 0.2449, 0.9496], ["O", "4b", 0.4615, 0.2527, 0.2828]], "relaxed_in": "r²SCAN", "starting_structure": "a calculated one from the Alexandria database", "slab": {"atoms": 180, "thickness_A": 16.9, "surface_cell": {"a": 5.85, "b": 24.89, "gamma": 80.8}}}, "ground_state": {"method": "r²SCAN", "program": "dft", "energy_above_hull_meV_per_atom": 20, "magnetic_order": "none"}, "notes_on_the_results": {"notes": ["As cut, the slab has an electric field inside, from a polar cut or from charge that passes between its sides, and it wasn't relaxed. Another termination of this face needn't have one. Such a field tilts a slab's levels, and makes its energy depend on its thickness. So its figures are unreliable, and none is given as a value.", "The cut breaks 13.9 Pb–O (2.46 to 2.88 Å), 4.9 Ti–O (1.77 to 2.05 Å) and 2.8 Zr–O (2.09 Å) bonds per nm², besides 2.8 Pb–O (2.94 to 2.95 Å) contacts, for the two new faces together."], "on_the_method": {"known_error": "None applies, since it gives no value."}}, "run_times": {"this_property": ["The learned potential PET-OMat, first guess at the structure, which DFT may not use (15 atoms): 15 s on 4 vCPUs (AMD EPYC).", "The learned potential PET-OMat, screening and relaxations of candidate slabs, 6 runs (at most 128 atoms): from 88 s (1 face) to 15 min (13 faces) on 16 vCPUs (AMD EPYC), summing to 36 min.", "r²SCAN single point, 24 runs: from 13 s (30 atoms, 36 k-points) to 11 min (150 atoms, 35 k-points, cell with vacuum) on 16 vCPUs (AMD EPYC), summing to 60 min.", "r²SCAN single point, 5 runs (15 atoms): from 15 s (81 k-points) to 24 s (72 k-points) on 4 vCPUs (AMD EPYC), summing to 1.7 min.", "r²SCAN single point (180 atoms, 30 k-points, cell with vacuum): 9.9 min on 32 vCPUs (AMD EPYC).", "r²SCAN single point with band energies, 2 runs (15 atoms, bands at 1 k-point): 12 s (36 k-points) and 14 s (48 k-points) on 4 vCPUs (AMD EPYC).", "HSE06 single point with band energies (15 atoms, 48 k-points, bands at 4 k-points): 38 s on 16 vCPUs (AMD EPYC).", "Together these used 31 vCPU-hours.", "These runs were for 9 cuts of its faces together."]}}